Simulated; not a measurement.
{"formula": "Fe4AlGe", "space_group": "Pmc2_1", "property": "magnetic ground state among collinear orders", "method": {"name": "r²SCAN", "program": "dft", "known_error": "On metals of V to Ni other than oxides and halides in our tests, it told rightly whether a magnet has a net moment or is an antiferromagnet in 82 of 96, made strong magnets' net moments 14% too large on average, and gave moments to 13 of 22 that have no magnetic order. Its competing phases and elements may have used one too. Put on one zero, their energies agreed within 0.13 meV per atom in nine of ten, but about one magnetic run in fifty ended in another state."}, "notes": ["The moments are spins alone, and a site's is that within a sphere whose radius is about 0.4 of its atom's shortest bond.", "A label such as Fe1 counts that element's sites, in the structure's order.", "Moments that are too large can reverse the polarisation's sign, as they do in iron.", "r²SCAN puts the magnetic metals Cr, Fe and Co too low in energy beside many of their compounds, so one that has been made can seem unstable, most of all where that element is among its competing phases.", "In our tests r²SCAN made most magnetic metals' net moments too large, a few by over half. A weak moment can be several times too large, and even a large one may not be real."], "caution": "Some of these results are doubtful; see the notes after them.", "structure": {"cell": {"a": 4.053, "b": 7.29, "c": 5.039}, "sites": [["Fe", "2a", 0, 0.0151, 0], ["Fe", "2a", 0, 0.341, 0.1414], ["Fe", "2b", 0.5, 0.1519, 0.7954], ["Fe", "2b", 0.5, 0.4815, 0.9372], ["Al", "2a", 0, 0.3265, 0.6511], ["Ge", "2b", 0.5, 0.1825, 0.2925]], "relaxed_in": "r²SCAN", "starting_structure": "a guess, made by putting other elements into another crystal's structure, and relaxing or resizing it with learned potentials"}, "values": {"magnetic_order": "ferromagnetic", "kind_of_order_is_decided_in_this_method": true, "net_moment_μB_per_formula_unit": 9.75, "magnetisation_T": 1.53, "site_moments_μB": {"Fe1": 2.76, "Fe2": 2.34, "Fe3": 2.45, "Fe4": 2.72, "Al": -0.09, "Ge": -0.07}, "spin_polarisation_at_fermi_level_percent": -30, "list_of_orders": [{"order": "parallel spins", "energy_meV_per_magnetic_atom": 0}, {"order": "spins opposed in none of the Fe1–Fe3 pairs at 2.48 Å, none of the Fe1–Fe2 pairs at 2.48 Å, all of the Fe1–Fe1 pairs at 2.53 Å, none of the Fe4–Fe4 pairs at 2.53 Å and all of the Fe3–Fe3 pairs at 3.36 Å", "energy_meV_per_magnetic_atom": 71}, {"order": "spins opposed in none of the Fe1–Fe3 pairs at 2.48 Å, none of the Fe1–Fe2 pairs at 2.48 Å, none of the Fe1–Fe1 pairs at 2.53 Å, all of the Fe4–Fe4 pairs at 2.53 Å and none of the Fe3–Fe3 pairs at 3.36 Å", "energy_meV_per_magnetic_atom": 72}, {"order": "spins opposed in all of the Fe1–Fe3 pairs at 2.48 Å, none of the Fe1–Fe2 pairs at 2.48 Å, none of the Fe1–Fe1 pairs at 2.53 Å, none of the Fe4–Fe4 pairs at 2.53 Å and none of the Fe3–Fe3 pairs at 3.36 Å", "energy_meV_per_magnetic_atom": 184}]}, "ground_state": {"method": "r²SCAN", "program": "dft", "energy_above_hull_meV_per_atom": 49}, "notes_on_the_results": {"notes": ["By their coarse meshes of k-points, the list's energies can be several meV off.", "The polarisation is averaged over about 0.1 eV, and is negative since it favours the minority spin.", "This is the lowest state found from 48 collinear starts. The list's distances and energies, per Fe, are from rougher runs with fewer k-points, on the structure relaxed from parallel spins. With the two compared states relaxed and with the full k-points, the best other state lies 65 meV per Fe higher. The list leaves out further states, from +113 up."]}}